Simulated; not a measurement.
{"formula": "NdCoSb3", "space_group": "Pbcm", "property": "magnetic ground state among collinear orders", "method": {"name": "r²SCAN", "program": "our DFT code", "known_error": "On metals of V to Ni other than oxides and halides in our tests, it told rightly whether a magnet has a net moment or is an antiferromagnet in 82 of 96, made strong magnets' net moments 14% too large on average, and gave moments to 13 of 22 that have no magnetic order. Its competing phases and elements may have used any of our builds. Put on one zero, their energies agreed within 0.13 meV per atom in nine of ten, but about one magnetic run in fifty ended in another state."}, "notes": ["The moments are spins alone, and a site's is that within a sphere whose radius is about 0.4 of its atom's shortest bond.", "Nd is calculated as trivalent, with its 4f electrons held in the core, so their moment and levels are left out. Its PAW file is pslibrary's, regenerated with an added f projector that was set by agreement with VASP.", "r²SCAN puts the magnetic metals Cr, Fe and Co too low in energy beside many of their compounds, so one that has been made can seem unstable, most of all where that element is among its competing phases.", "Plain r²SCAN's moments in the antiferromagnetic metals that we tested were about right where the measured ones are large, but 1 to 2 μB too high where those are about 2 μB or less. Plain r²SCAN also gives moments, small or large, to many metals that have no magnetic order."], "caution": "Some of these results are doubtful; see the notes after them.", "values": {"magnetic_order_without_4f_moments": "antiferromagnetic", "kind_of_order_is_decided_in_this_method": false, "net_moment_without_4f_moments_μB_per_formula_unit": 0.0, "site_moments_without_4f_moments_μB": {"Co": [0.43, -0.43]}, "list_of_orders": [{"order": "the ground state's order (spins opposed in all of the Co–Co pairs at 2.78 Å and all at 10.84 Å)", "energy_meV_per_magnetic_atom": -1.1}, {"order": "spins opposed in all of the Co–Co pairs at 2.78 Å and none at 10.84 Å", "energy_meV_per_magnetic_atom": -1.0}, {"order": "no moments", "energy_meV_per_magnetic_atom": 0}]}, "structure": {"cell": {"a": 12.819, "b": 6.135, "c": 12.098}, "sites": [["Nd", "4c", 0.2006, 0.25, 0], ["Nd", "4d", 0.1967, 0.723, 0.25], ["Co", "8e", 0.4043, 0.54, 0.6353], ["Sb", "4c", 0.473, 0.25, 0], ["Sb", "4c", 0.7173, 0.25, 0], ["Sb", "4d", 0.289, 0.2311, 0.25], ["Sb", "4d", 0.4446, 0.6125, 0.25], ["Sb", "8e", 0.0024, 0.5142, 0.6243]], "relaxed_in": "r²SCAN", "starting_structure": "a calculated one from the Materials Project"}, "ground_state": {"method": "r²SCAN", "program": "our DFT code", "energy_above_hull_meV_per_atom": 64}, "notes_on_the_results": {"notes": ["By their coarse meshes of k-points, the list's energies can be several meV off.", "The magnetic order is undecided, since the lowest states are too close to rank with confidence. The values are for one of them. Spins are opposed in all of the Co–Co pairs at 2.77 Å and in all at 3.93 Å. The spins form alternating (012) layers, 2.2 Å apart. DFT often gives a metal weak moments, outside its 4f shells, that the real one lacks, so this one's may not be real. In the real crystal, ordered 4f spins can induce such weak moments, and set their order.", "This is the lowest state found from 40 collinear starts. The list's distances and energies, per Co, are from rougher runs with fewer k-points, on the structure relaxed from parallel spins. With the two compared states relaxed and with the full k-points, this state lies 1.3 meV per Co below the state without moments.", "A further run with spin–orbit coupling didn't finish."]}}